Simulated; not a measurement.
{"formula": "CoIrPd", "space_group": "Pmmn", "property": "relaxed structure and formation energy", "method": {"name": "r²SCAN", "program": "dft", "known_error": "On magnetic metals in our tests, it missed measured formation enthalpies by 0.08 eV per atom and volumes by 2% on average. Its competing phases and elements may have used any of our builds. Put on one zero, their energies agreed within 0.13 meV per atom in nine of ten, but about one magnetic run in fifty ended in another state."}, "notes": ["A learned potential took the relaxation's first steps, and DFT finished it. No distortion of lower symmetry was looked for, except any that an order of spins or orbitals brings, so the crystal may be unstable against one.", "The values with spin–orbit coupling rest on a further run, with no atom moved and the spins started along c. All the others leave it out.", "The hull is built from a list of measured and predicted phases of these elements, in the same method. Most of those were relaxed by a learned potential and then loosely by DFT, which in a few left the potential's cell as it was.", "In our tests the cohesive energies of 22 transition metals missed by 0.4 eV per atom on average, and a compound carries its elements' errors in proportion.", "The states at the Fermi level are averaged over about 0.1 eV.", "Our list of phases has no other structure of this formula, so none was compared.", "r²SCAN puts the magnetic metals Cr, Fe and Co too low in energy beside many of their compounds, so one that has been made can seem unstable, most of all where that element is among its competing phases. In our tests, the formation energies of CoSb, Co₂P, Zr₂Co, HfCo₂, FeGe, FeSi and Cr₃Si lay about 0.1 to 0.2 eV per atom above measured ones, but those of Pt's alloys with Cr or Fe (CrPt₃, FePt, FePt₃ and Fe₃Pt) lay about as far below.", "r²SCAN can give a metal moments that are too large, or that the real one lacks, and can choose the wrong order."], "values": {"formation_energy_eV_per_atom": 0.072, "energy_above_hull_meV_per_atom": 85, "cohesive_energy_eV_per_atom": 5.24, "band_gap_eV": 0.0, "states_at_fermi_level_per_eV_per_atom": 0.91, "unenhanced_sommerfeld_coefficient_mJ_per_K2_per_mol_of_atoms": 2.15, "density_g_per_cm3": 14.66, "volume_Å3_per_atom": 13.5, "magnetic_order": "ferromagnetic", "kind_of_order_is_decided_in_this_method": true, "net_moment_μB_per_formula_unit": 2.12, "formation_energy_with_spin_orbit_eV_per_atom": 0.066, "band_gap_with_spin_orbit_eV": 0.0, "states_at_fermi_level_with_spin_orbit_per_eV_per_atom": 0.97, "dimensions_of_bonding": 3, "is_polar": false, "nearest_neighbours_Å": {"Co–Ir": 2.61, "Co–Pd": 2.66}, "neighbours": {"Co": "5 Ir (1 at 2.61 and 4 at 2.65 Å), 5 Pd (4 at 2.66 and 1 at 2.81 Å) and 2 Co at 2.68 Å [cuboctahedron]", "Ir": "5 Co (1 at 2.61 and 4 at 2.65 Å), 6 Ir (4 at 2.64 and 2 at 2.68 Å) and 1 Pd at 2.66 Å [cuboctahedron]", "Pd": "5 Co (4 at 2.66 and 1 at 2.81 Å), 1 Ir at 2.66 Å and 6 Pd (2 at 2.68 and 4 at 2.73 Å) [cuboctahedron]"}, "lowest_mixture_of_other_formulas": [{"formula": "CoPd2", "space_group": "I4/mmm", "share_of_atoms": 0.5, "formation_energy_eV_per_atom": -0.025, "structure_is_from": "Alexandria"}, {"formula": "Ir", "share_of_atoms": 0.333}, {"formula": "Co", "share_of_atoms": 0.167}], "energy_above_that_mixture_meV_per_atom": 85}, "structure": {"origin_choice": 2, "cell": {"a": 2.681, "b": 3.739, "c": 8.082}, "sites": [["Co", "2a", 0.25, 0.25, 0.2436], ["Ir", "2a", 0.25, 0.25, 0.9204], ["Pd", "2a", 0.25, 0.25, 0.5907]], "relaxed_in": "r²SCAN", "before_relaxation": {"source": "a calculated one from the Alexandria database", "space_group": "Pmmn", "origin_choice": 2, "cell": {"a": 2.708, "b": 3.744, "c": 8.145}, "sites": [["Co", "2a", 0.25, 0.25, 0.2408], ["Ir", "2a", 0.25, 0.25, 0.9187], ["Pd", "2a", 0.25, 0.25, 0.5912]]}}, "notes_on_the_results": {"notes": ["The formation energy is relative to ferromagnetic fcc Co (lower in r²SCAN than its usual form), fcc Ir and fcc Pd (ferromagnetic in r²SCAN, unlike the real metal; the moments lower that metal by about 10 meV per Pd atom)."]}, "run_times": {"relaxation_and_ground_state": ["The learned potential PET-OMat, first guess at the structure, which DFT may not use (6 atoms): 7 s on 4 vCPUs (AMD EPYC).", "r²SCAN single point, 10 runs (6 atoms): from 11 s (528 k-points, light settings) to 76 s (1,100 k-points, spin-polarised) on 4 vCPUs (AMD EPYC), summing to 5.0 min.", "r²SCAN single point, 9 runs (spin-polarised): from 12 s (12 atoms, 288 k-points, light settings) to 87 s (24 atoms, 144 k-points, light settings) on 16 vCPUs (AMD EPYC), summing to 4.1 min.", "r²SCAN relaxation, 5 runs (spin-polarised): from 14 s (6 atoms, 480 k-points, 5 steps) to 37 s (12 atoms, 240 k-points, 11 steps) on 16 vCPUs (AMD EPYC), summing to 2.1 min.", "r²SCAN single point with band energies (6 atoms, 1,008 k-points, bands at 446 k-points, spin-polarised): 21 s on 16 vCPUs (Intel Xeon).", "r²SCAN single point with density of states (6 atoms, 288 k-points, 2,304-point k-mesh for the density of states, spin-polarised): 14 s on 16 vCPUs (AMD EPYC).", "r²SCAN+SOC single point with density of states (6 atoms, 288 k-points, 2,304-point k-mesh for the density of states): 37 s on 16 vCPUs (AMD EPYC).", "Together these used 2.3 vCPU-hours."]}}